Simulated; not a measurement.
{"formula": "SrVO3", "space_group": "Cmcm", "property": "electric field gradients and quadrupole couplings", "method": {"name": "r²SCAN+U (U = 1 eV on V)", "program": "dft", "known_error": "In our tests on 74 crystals, none a known magnet or with a U, 83 quadrupole couplings lay typically 10% from the measured ones, but small ones can be far off, and in four salts with nearly degenerate d orbitals Fe's Mössbauer splittings were mostly 1.6 to 3 times too large."}, "notes": ["The gradients are for atoms at rest. Vzz is the tensor's principal value of largest size. A coupling is the size of eQVzz/h, for the isotope's tabulated quadrupole moment Q (Stone, IAEA, INDC(NDS)-0833, 2021). A site's number counts its element's sites in the structure's order.", "The gradients are those of the magnetic state, whose order, uneven filling of the orbitals or slight distortion can give a site a gradient or an asymmetry that the structure's symmetry forbids. Where it makes a site's atoms differ, the largest is given. An NQR line leaves out the hyperfine field of that order, which would split it.", "The remaining notes are on the crystal's structure and ground state.", "r²SCAN+U can choose the wrong magnetic order, or give one to a crystal that really has none.", "A U can give moments to a compound with one d electron that really has none, as it does the metal SrVO₃, and VO₂, whose ions really pair."], "caution": "The crystal's structure or ground state is in some doubt; see the notes after the results.", "values": {"sites": {"Sr": {"Vzz_1e21_V_per_m2": -7.54, "asymmetry": 0.59, "isotope": "87Sr", "quadrupole_coupling_size_MHz": 55.6, "highest_NQR_line_MHz": 9.0}, "V": {"Vzz_1e21_V_per_m2": 8.8, "asymmetry": 0.11, "Vzz_axis": "along b (towards a neighbouring O)", "isotope": "51V", "quadrupole_coupling_size_MHz": 11.1, "highest_NQR_line_MHz": 2.37}, "O1": {"Vzz_1e21_V_per_m2": 0.35, "asymmetry": 0.35, "isotope": "17O", "quadrupole_coupling_size_MHz": 0.215, "highest_NQR_line_MHz": 0.063}, "O2": {"Vzz_1e21_V_per_m2": 2.05, "asymmetry": 0.22, "isotope": "17O", "quadrupole_coupling_size_MHz": 1.27, "highest_NQR_line_MHz": 0.377}}}, "structure": {"cell": {"a": 5.6, "b": 12.199, "c": 5.352}, "sites": [["Sr", "4c", 0, 0.1096, 0.25], ["V", "4c", 0, 0.4451, 0.25], ["O", "4c", 0, 0.3081, 0.25], ["O", "8e", 0.2802, 0, 0]], "relaxed_in": "r²SCAN+U (U = 1 eV on V)", "starting_structure": "a guess, made by putting other elements into another crystal's structure, and relaxing or resizing it with learned potentials"}, "ground_state": {"method": "r²SCAN+U", "program": "dft", "energy_above_hull_meV_per_atom": 67, "magnetic_order": "ferromagnetic", "kind_of_order_is_decided_in_this_method": false}, "notes_on_the_results": {"notes": ["By Löwdin's projections, V's d orbitals hold 3.27 electrons, and dxy + dx²−y² − (dxz + dyz)/2 − dz² is +0.46, with z along the axis of Vzz. These counts move charge from anions to cations, so they compare only between sites with like neighbours, and to about 0.03 electron. A positive imbalance makes Vzz more positive, but uneven p orbitals, which aren't counted, often outweigh it.", "The remaining notes are on the crystal's structure and ground state.", "The crystal lies 67 meV per atom above another structure of this formula, one built by analogy with a form of CaVO₃, in space group Cmmm.", "Another structure of this formula, a measured one (COD 1512117) in space group Pm-3m, lies 56 meV per atom below the crystal.", "The magnetic order is undecided, since the lowest states are too close to rank with confidence.", "The gap depends on the order: in r²SCAN+U and on the same k-points, another state, with opposed spins and no net moment, has a gap that is 0.06 eV wider.", "The electrons with a U may settle in several states, and this is the lowest that a search found in this cell."]}, "run_times": {"this_property": ["r²SCAN+U single point with electric field gradients (10 atoms, 240 k-points, spin-polarised): 40 s on 4 vCPUs (AMD EPYC).", "r²SCAN+U single point (10 atoms, 240 k-points, spin-polarised): 42 s on 4 vCPUs (AMD EPYC).", "Together these used 5.5 vCPU-minutes."]}}